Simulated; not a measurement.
{"series": "The residual resistivity of Ru (hcp) with Pt on sites of Ru", "what_changes": "their number", "about": "These values are gathered from the members' own records, and the series may have further members that aren't given here. A pair of members is compared in the methods that have both. The methods disagree on it if two put it in opposite orders, each by more than any stated margin, and it's otherwise too close to tell if one is within that margin. Signs are counted likewise. A percentage is null where the mean size is within the margin. Agreement between methods doesn't show that they're right.", "quantities": [{"quantity": "the residual resistivity, in µΩ·cm", "methods_and_checks": ["The Kubo–Greenwood formula on plane-wave DFT in VASP, with our own extrapolation from an added scattering rate η to none, in three random supercells of about 200 sites, with their atoms at rest after relaxations by a learned potential and then PBEsol. The cells' scatter leaves a value unsure by several per cent or more, in all the methods alike, so close members' order is unsure. We didn't calculate whether a crystal would hold so much disorder. We compared about 680 of our results with about 3 defects for each 100 sites, in PBEsol, with the dilute limit by another method and program, which they needn't match exactly. In hosts with ample carriers, about 530 defects with no spin gave a median of 0.99 times that limit, with four fifths between 0.78 and 1.22 times, and all between 0.3 and 2.5. Another 70 weak scatterers, whose limit is under 5 µΩ·cm, gave 0.8 to 2.3 times, and 34 that were run with spin 0.2 to 1.9. In semimetals and other hosts with few carriers, 46 gave 0.1 to 3.3 times. That leaves out the cases that we call unresolved and ten whose guests lay in another place, and no larger amount was compared. The functionals share these errors, so their spread is no bound on them. This method narrowly passed its lab check on crystals. r²SCAN (or PBEsol, for three with moments) was off by a factor of 1.32 on average, where our limit for passing is 1.35, against the measured residual resistivities of 21 crystals with 2 to 26% of vacancies or solutes. It gave 0.6 to 1.3 times the measured value, but 3.5 times for one nitride whose perfect crystal is unstable. It put in the right order all ten pairs that differ only in amount, and whose measured values differ by over 20%. None had interstitials or exchanged atoms, and none was of NiAl, TiN, Ru, Mo, Rh or Ir."], "members": [{"member": "3.1 for each 100 of all its sites", "r²SCAN": 3.3, "PBEsol": 3.3}, {"member": "12.0 for each 100 of all its sites", "r²SCAN": 15.9, "PBEsol": 15.7, "LDA": 15.4}]}]}